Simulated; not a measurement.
{"formula": "GaGeBr", "space_group": "Cmcm", "property": "band gap", "method": {"name": "HSE06, without phonons or spin–orbit coupling, but for the values that name the coupling", "program": "dft", "known_error": "In our tests on 31 oxides and halides of Zn, Cd, Ga, In, Ge, Sn or Sb, HSE06's gap was nearly always narrower than the measured one, by 0.55 eV on average."}, "notes": ["Coordinates of k are in the reciprocal axes of the conventional cell."], "structure": {"cell": {"a": 4.248, "b": 19.35, "c": 3.869}, "sites": [["Ga", "4c", 0, 0.099, 0.25], ["Ge", "4c", 0, 0.5383, 0.25], ["Br", "4c", 0, 0.8162, 0.25]], "relaxed_in": "r²SCAN+rVV10", "starting_structure": "a calculated one from the Alexandria database"}, "values": {"band_gap_eV": 0.93, "gap_type": "direct", "valence_top_at": "zone-boundary point k = (0, 1, 0)", "conduction_bottom_at": "zone-boundary point k = (0, 1, 0)", "least_direct_gap_eV": 0.93, "band_gap_with_spin_orbit_eV": 0.93}, "ground_state": {"method": "r²SCAN+rVV10", "program": "dft", "energy_above_hull_meV_per_atom": 0, "band_gap_eV": 0.53, "magnetic_order": "none"}, "notes_on_the_results": {"notes": ["Spin–orbit coupling doesn't change the gap in r²SCAN on this structure, and so is taken not to change HSE06's."]}, "run_times": {"this_property": ["HSE06 single point with band energies (6 atoms, 100 k-points, bands at 3 k-points): 16 s on 16 vCPUs (AMD EPYC).", "r²SCAN single point, 2 runs (6 atoms): 5 s (60 k-points) and 7 s (270 k-points) on 4 vCPUs (AMD EPYC).", "r²SCAN single point with band energies, 2 runs (6 atoms, 128 k-points): 6 s (bands at 4 k-points) and 13 s (bands at 151 k-points) on 4 vCPUs (AMD EPYC).", "r²SCAN+SOC single point with band energies (6 atoms, 100 k-points, with a search for the band edges over many further k-points): 16 s on 16 vCPUs (Intel Xeon).", "Together these used 11 vCPU-minutes.", "Of these, the runs added for a study of the band edges with spin–orbit coupling (methods run: r²SCAN, r²SCAN+SOC) used 6.3 vCPU-minutes.", "A calculation may also rest on runs that weren't added for it."]}}